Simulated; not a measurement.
{"property": "hyperfine couplings of a paramagnetic defect, as ESR and ENDOR would see them", "host": "rutile TiO₂", "formula": "TiO2", "defect": "Tc on a site of Ti", "symbol": "Tc_Ti", "charge": 0, "spin_S": "3/2", "method": "Every coupling is calculated by DFT, and not measured, in the plane-wave PAW program VASP 6.6.1 (a patched build), with the tensors as in Szász, Hornos, Marsman and Gali (Phys. Rev. B 88, 075202). Each is under its method's name: the screened hybrid HSE06; DD-PBE0, an unscreened hybrid with a share of 1/ε∞ = 0.143 of exact exchange (with ε∞ from r²SCAN in our DFT code); the meta-GGA r²SCAN; or the GGA PBEsol. With less exact exchange a trapped carrier tends to spread further. The cell has 144 sites, on r²SCAN's lattice from our DFT code, with the Γ point alone, a cutoff of 400 eV and the PAW files O, Tc_sv_GW and Ti_sv. The starting structure and the spin came from an earlier search over sites, shapes and spins, in r²SCAN and HSE06 in our DFT code. HSE06 relaxed it at that spin, aiming at forces under 0.05 eV/Å. Each method was then made self-consistent at that one structure and spin, from HSE06's orbitals. The contact term includes VASP's perturbative term for the core's polarisation at O, Tc and Ti, which VASP finds with a GGA's potential in every method. No zero-field splitting is given, since this method can't give one for spins on heavier atoms or on separate anions. The calculation is scalar-relativistic, with no spin–orbit coupling, and so has no g shift and no orbital term. It has no vibrations either. Nuclear spins, moments and abundances are from EasySpin's table, after Stone (IAEA INDC(NDS)-0658 and 0650).", "lab_check": "For transition-metal guests' own nuclei, the method missed its check against 28 measured couplings: HSE06's median error in a coupling's size was 39%, with 8 within 30%. DD-PBE0's was 39%, r²SCAN's 51% and PBEsol's 48%. Even the 16 d³ and d⁵ ions of V to Fe, which have little orbital moment, were all too small in size in HSE06, by 30 to 57%. The 5 d⁷ and d⁸ ions of Co, Ni and Cu, whose orbital term is left out, were all too large, by 15 to 216%. For nuclei other than transition-metal guests' own, the method passed its check against 73 measured couplings of 45 centres: HSE06's median error in a coupling's size was 7%, with 65 within 30%. DD-PBE0's was 7%, r²SCAN's 10% and PBEsol's 19%. HSE06's median error in 16 measured quadrupole couplings' sizes was 8%, and 58 of 71 centres had the point group of their source's model. Signs weren't checked, and many of the measured values were read from abstracts or from others' tables. Another 8 measured centres have no finished calculation.", "known_error": "In tests in HSE06 on a few centres, the largest coupling of the atom with the most spin changed by up to 7% in a cell twice as large (5 centres, in SiC, AlN, Si₃N₄ and HfO₂), by up to 3% with a higher cutoff and finer grids (9 centres), and by under 1% when relaxed further (10). In the first two of those tests, weaker couplings changed by up to 11% and 6%. All of those were at the Γ point. For five more centres in smaller cells of InGaZnO₄, In₂O₃ and ZnO, three of them at a mean-value point, the higher cutoff and finer grids changed none by over 4%. In narrower gaps the spin reaches further, and the errors are larger: for Se⁺ in Si, in PBEsol, 512 sites on a mesh changed the nearest Si's coupling by about 20%, and a weaker one by over a factor of two. Each PAW file was tested on a few small radicals or free ions, against all-electron X2C in PySCF in the same functional, with the coupling's operator by our own code. Each isotope below has VASP's error in a for the worst test with s-like spin, and for the worst with pure p or d spin, whose a comes from polarisation alone, where there was such a test. Those errors are percentages of the all-electron HSE06 value, and a positive one lies on the side away from zero. With p or d spin, much of r²SCAN's and PBEsol's difference from HSE06 in a is this error in the core's treatment, so b and the atoms' spins compare the functionals more fairly. The field gradients weren't tested in that way. Quadrupole couplings of B, Zn, Ga, Ge and In may be somewhat off. Searching 47 defects again, with three times the random moves, found a state that was over 0.1 eV lower at 5 of their 154 stable charges (3%), all in oxides.", "definitions": "Couplings are for H = S·A·I, with the state's whole spin S, and include the sign of the isotope's magnetic moment. The isotropic part a is the contact term. The axial part b is half of the dipolar principal value of largest size, so an axial tensor has a + 2b along its axis and a − b across it. At g = 2, 28.0 MHz splits a line by 1 mT. Vzz is the electric field gradient's principal value of largest size, and η is |Vxx − Vyy|/|Vzz|. In the methods other than HSE06, b and Vzz are from the principal values whose axes lie nearest to HSE06's. An atom's spin is the net spin, in electrons, of all the space that is nearer to it than to any other atom, so a vacancy's is shared among its neighbours. The parts by angular momentum are those within its PAW sphere, which misses much of a diffuse orbital and can take in some of a neighbour's. Places are in Å from the defect's middle. They and the axes are in the Cartesian frame of the primitive cell below. A small v is a vacancy.", "notes": ["Spin lies in the d shell of Tc. Except in high-spin d⁵ and octahedral d³, the missing orbital term can change its couplings by up to a factor of three, or even their sign."], "structure_in_HSE06": {"in_words": "One Tc lies on a 6-fold site of Ti, with 6 O at 1.99 to 2.00 Å.", "atoms_as_element_x_y_z_spin": ["Tc 0.00 0.00 0.00 2.34", "O 0.91 -0.91 -1.52 0.09", "O -0.91 0.91 -1.52 0.09", "O 0.91 -0.91 1.52 0.09", "O -0.91 0.91 1.52 0.09", "O 1.41 1.41 0.00 0.06", "O -1.41 -1.41 0.00 0.06"]}, "spin_on_all_atoms_by_element": {"HSE06": {"O": 0.51, "Tc": 2.34, "Ti": 0.15}, "DD-PBE0": {"O": 0.55, "Tc": 2.25, "Ti": 0.2}, "r²SCAN": {"O": 0.54, "Tc": 2.23, "Ti": 0.23}, "PBEsol": {"O": 0.63, "Tc": 2.04, "Ti": 0.34}}, "isotopes": {"⁹⁹Tc": {"I": "9/2", "γ/2π_MHz/T": 9.629, "Q_barn": -0.129, "natural_abundance_percent": 0.0, "tests_on_radicals": {"with pure d spin": {"all_electron_a_in_HSE06_MHz": -621, "VASP's_error_percent": {"HSE06": 1, "r²SCAN": 2, "PBEsol": 0}}}}, "¹⁷O": {"I": "5/2", "γ/2π_MHz/T": -5.774, "Q_barn": -0.0256, "natural_abundance_percent": 0.038, "tests_on_radicals": {"with s-like spin": {"all_electron_a_in_HSE06_MHz": -275, "VASP's_error_percent": {"HSE06": 3, "r²SCAN": 15, "PBEsol": 6}}, "with pure p spin": {"all_electron_a_in_HSE06_MHz": -58.8, "VASP's_error_percent": {"HSE06": 5, "r²SCAN": 69, "PBEsol": 19}}, "VASP's_error_in_b_in_HSE06_percent": 2}}, "⁴⁷Ti": {"I": "5/2", "γ/2π_MHz/T": -2.404, "Q_barn": 0.302, "natural_abundance_percent": 7.44, "tests_on_radicals": {"with pure d spin": {"all_electron_a_in_HSE06_MHz": 54.8, "VASP's_error_percent": {"HSE06": 21, "r²SCAN": -7}}, "with s-like spin": {"all_electron_a_in_HSE06_MHz": -40.1, "VASP's_error_percent": {"HSE06": -18, "r²SCAN": 28, "PBEsol": -20}}, "VASP's_error_in_b_in_HSE06_percent": 6}}}, "about_the_shells": "No symmetry was imposed on the runs. The approximate point group has those of the crystal's operations that keep the nearby atoms within 0.07 Å (0.2 Å in a flexible network, if its bonds match), and the main spins and their couplings within 15%, in HSE06 or on a mesh if one was run. Spins and tensors are averaged over it, since the supercell and its k-point often have less symmetry than the defect. Where they split like nuclei by more than that, the group found is too low. A shell is the nuclei of one element that lie about as far from the defect's middle and whose principal values match within about 5% of the largest, by symmetry or by chance. Its values are their mean, and its place, neighbours and axis are those of one of them. Only the defect's own atoms, those with the most spin and the most strongly coupled are given, and none that lies nearly as close to the defect's image in the next cell. The values are for one frozen structure, whose spin can be gathered on fewer atoms than ESR finds. A real centre that hops or tunnels between like distortions shows their average, and one on another of the host's sites may differ.", "approximate_point_group": "D2h", "shells": [{"nucleus": "⁹⁹Tc", "count": 1, "role": "the defect's own and the one with the most spin in HSE06", "place_Å": "0.00 0.00 0.00", "neighbours": "6 O at 1.99 to 2.00 Å", "spin_on_each_atom": {"HSE06": 2.341, "DD-PBE0": 2.252, "r²SCAN": 2.232, "PBEsol": 2.035}, "spin_in_its_sphere_in_HSE06": {"s": 0.01, "p": 0.007, "d": 2.242, "f": 0.002}, "isotropic_a_MHz": {"HSE06": -330, "DD-PBE0": -301, "r²SCAN": -320, "PBEsol": -203}, "core's_part_of_a_in_HSE06_MHz": -77.5, "axial_b_MHz": {"HSE06": 3.73, "DD-PBE0": 3.88, "r²SCAN": 2.72, "PBEsol": 4.09}, "principal_values_in_HSE06_MHz": [-336, -330, -322], "quadrupole_coupling_eQVzz/h_MHz": {"HSE06": -7.31, "DD-PBE0": -6.99, "r²SCAN": -7.41, "PBEsol": -6.18}, "η_in_HSE06": 0.78}, {"nucleus": "¹⁷O", "count": 2, "place_Å": "-1.41 -1.41 0.00", "from_the_nearest_atom_with_the_most_spin_Å": 2.0, "neighbours": "2 Ti at 1.95 Å and 1 Tc at 2.00 Å", "spin_on_each_atom": {"HSE06": 0.064, "DD-PBE0": 0.067, "r²SCAN": 0.066, "PBEsol": 0.071}, "spin_in_its_sphere_in_HSE06": {"s": -0.001, "p": 0.023}, "isotropic_a_MHz": {"HSE06": 1.94, "DD-PBE0": 1.82, "r²SCAN": -0.78, "PBEsol": 2.07}, "core's_part_of_a_in_HSE06_MHz": 1.53, "axial_b_MHz": {"HSE06": 1.54, "DD-PBE0": 1.49, "r²SCAN": 1.35, "PBEsol": 1.41}, "principal_values_in_HSE06_MHz": [5.02, 1.2, -0.41], "axis_of_b_in_HSE06": "0.71 0.71 0.00", "quadrupole_coupling_eQVzz/h_MHz": {"HSE06": -2.94, "DD-PBE0": -2.77, "r²SCAN": -2.66, "PBEsol": -2.47}, "η_in_HSE06": 0.67}, {"nucleus": "¹⁷O", "count": 4, "place_Å": "-0.91 0.91 1.52", "from_the_nearest_atom_with_the_most_spin_Å": 1.99, "neighbours": "2 Ti at 1.94 to 1.96 Å and 1 Tc at 1.99 Å", "spin_on_each_atom": {"HSE06": 0.086, "DD-PBE0": 0.09, "r²SCAN": 0.089, "PBEsol": 0.099}, "spin_in_its_sphere_in_HSE06": {"p": 0.043}, "isotropic_a_MHz": {"HSE06": -0.13, "DD-PBE0": 0.08, "r²SCAN": -2.86, "PBEsol": 0.7}, "core's_part_of_a_in_HSE06_MHz": 2.66, "axial_b_MHz": {"HSE06": 2.53, "DD-PBE0": 2.5, "r²SCAN": 2.28, "PBEsol": 2.45}, "principal_values_in_HSE06_MHz": [4.94, -3.65, -1.67], "axis_of_b_in_HSE06": "-0.38 0.38 0.84", "quadrupole_coupling_eQVzz/h_MHz": {"HSE06": -2.78, "DD-PBE0": -2.63, "r²SCAN": -2.55, "PBEsol": -2.34}, "η_in_HSE06": 0.99}, {"nucleus": "⁴⁷Ti", "count": 2, "place_Å": "0.01 0.01 2.98", "from_the_nearest_atom_with_the_most_spin_Å": 2.98, "neighbours": "6 O at 1.93 to 2.00 Å", "spin_on_each_atom": {"HSE06": 0.01, "DD-PBE0": 0.015, "r²SCAN": 0.017, "PBEsol": 0.027}, "spin_in_its_sphere_in_HSE06": {"s": 0.002, "p": 0.001, "d": 0.008}, "isotropic_a_MHz": {"HSE06": -2.43, "DD-PBE0": -2.57, "r²SCAN": -2.79, "PBEsol": -2.84}, "core's_part_of_a_in_HSE06_MHz": 0.15, "axial_b_MHz": {"HSE06": -0.18, "DD-PBE0": -0.17, "r²SCAN": -0.15, "PBEsol": -0.15}, "principal_values_in_HSE06_MHz": [-2.79, -2.4, -2.11], "quadrupole_coupling_eQVzz/h_MHz": {"HSE06": -18.5, "DD-PBE0": -17.4, "r²SCAN": -17.2, "PBEsol": -14.6}, "η_in_HSE06": 0.86}, {"nucleus": "⁴⁷Ti", "count": 4, "place_Å": "-2.31 2.28 1.47", "from_the_nearest_atom_with_the_most_spin_Å": 3.57, "neighbours": "6 O at 1.92 to 1.99 Å", "spin_on_each_atom": {"HSE06": 0.015, "DD-PBE0": 0.02, "r²SCAN": 0.022, "PBEsol": 0.03}, "spin_in_its_sphere_in_HSE06": {"s": 0.001, "p": 0.001, "d": 0.015}, "isotropic_a_MHz": {"HSE06": -0.86, "DD-PBE0": -0.91, "r²SCAN": -1.16, "PBEsol": -1.03}, "core's_part_of_a_in_HSE06_MHz": 0.29, "axial_b_MHz": {"HSE06": -0.2, "DD-PBE0": -0.21, "r²SCAN": -0.21, "PBEsol": -0.25}, "principal_values_in_HSE06_MHz": [-1.25, -0.73, -0.6], "axis_of_b_in_HSE06": "0.69 -0.69 -0.21", "quadrupole_coupling_eQVzz/h_MHz": {"HSE06": -17.0, "DD-PBE0": -16.2, "r²SCAN": -16.0, "PBEsol": -14.2}, "η_in_HSE06": 0.22}, {"nucleus": "⁴⁷Ti", "count": 4, "place_Å": "-2.30 -2.29 1.49", "from_the_nearest_atom_with_the_most_spin_Å": 3.57, "neighbours": "6 O at 1.93 to 2.00 Å", "spin_on_each_atom": {"HSE06": 0.013, "DD-PBE0": 0.017, "r²SCAN": 0.019, "PBEsol": 0.026}, "spin_in_its_sphere_in_HSE06": {"p": 0.001, "d": 0.013}, "isotropic_a_MHz": {"HSE06": -0.28, "DD-PBE0": -0.23, "r²SCAN": -0.39, "PBEsol": -0.12}, "core's_part_of_a_in_HSE06_MHz": 0.25, "axial_b_MHz": {"HSE06": -0.17, "DD-PBE0": -0.18, "r²SCAN": -0.19, "PBEsol": -0.21}, "principal_values_in_HSE06_MHz": [-0.62, -0.17, -0.05], "axis_of_b_in_HSE06": "-0.56 -0.56 0.62", "quadrupole_coupling_eQVzz/h_MHz": {"HSE06": -19.3, "DD-PBE0": -18.4, "r²SCAN": -18.3, "PBEsol": -16.5}, "η_in_HSE06": 0.43}], "agreement_between_methods": {"about": "Each is against HSE06. The overlap is 1 − Σ|s − s′|/Σ(|s| + |s′|) over all atoms, and is 1 where their spins are the same. The counts and the mean are over the shells above that have a principal value of 5 MHz or more in HSE06, and the mean is of the changes' sizes, in the principal value whose axis lies nearest to that of HSE06's largest.", "DD-PBE0": {"overlap_of_the_atoms'_spins": 0.97, "shells_with_the_same_sign_of_a": "2 of 2", "same_strongest_shell": true, "mean_change_in_the_largest_principal_value_percent": 7}, "r²SCAN": {"overlap_of_the_atoms'_spins": 0.96, "shells_with_the_same_sign_of_a": "1 of 2", "same_strongest_shell": true, "mean_change_in_the_largest_principal_value_percent": 33}, "PBEsol": {"overlap_of_the_atoms'_spins": 0.9, "shells_with_the_same_sign_of_a": "2 of 2", "same_strongest_shell": true, "mean_change_in_the_largest_principal_value_percent": 21}}, "host_crystal": {"space_group": "P4_2/mnm", "primitive_cell_Å": ["0.0000 0.0000 2.9532", "4.5962 0.0000 0.0000", "0.0000 4.5962 0.0000"], "supercell_matrix": [[3, 0, 2], [-3, 2, 0], [-3, 0, 2]], "nearest_image_Å": 12.8}, "run_times": ["a rough start in PBEsol or PBEsol+U, an HSE06 relaxation, and the couplings in HSE06 and then in the three other methods, in VASP (144 atoms): 7,177 s on 16 vCPUs (AMD EPYC)."]}